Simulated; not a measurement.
{"formula": "Y2MnIr3", "space_group": "R-3m", "property": "optical response and colour of a metal", "method": {"name": "r²SCAN", "program": "dft", "known_error": "In our tests on 21 metals, its reflectance near 633 nm missed the measured one by 4 percentage points in the median, but by 19 to 28 in copper, TiN and AuAl₂, and in an earlier test by 38 in VN."}, "notes": ["The spectrum is that of independent particles, without local fields or spin–orbit coupling. The free electrons' damping isn't calculated, but taken as 0.1 eV. The transitions between bands are smeared by 0.1 eV, and their lifetimes, which would smooth peaks and dips, are left out.", "A reflectance is a flat surface's at normal incidence, and the colour is that of its mirror reflection in daylight. They and ε are means over polarisations. The film is free-standing and has that mean ε, and the sunlight is AM1.5G. The sphere is far smaller than the wavelength, and a value for a range is a mean over photon energy.", "These are the figures of the magnetic order that is given, and can change much with that order. The plasma energy and colour can be far off if the moments are false.", "The lowest plasmon is taken as the first energy at which ε₁ rises through zero with an ε₂ under 2, or under 5 if that zero is sharp. The strongest peak of energy loss can lie far higher. Over 8 eV ε₁ often grazes zero, so the plasmon can be many eV wide, and another zero could have counted. Its energy hasn't been tested against measurement.", "The remaining notes are on the crystal's structure and ground state.", "r²SCAN can give a metal moments that are too large, or that the real one lacks, and can choose the wrong order."], "caution": "The crystal's structure or ground state is in some doubt; see the notes after the results.", "values": {"unscreened_plasma_energy_of_free_electrons_eV": 3.55, "least_unscreened_plasma_energy_over_polarisations_eV": 3.48, "polarisation_of_plasmon_and_onset": "none, as they are those of the mean ε", "lowest_plasmon_eV": 13.32, "interband_onset_eV": null, "reflectance_percent": {"450 nm": 55, "550 nm": 55, "633 nm": 56, "650 nm": 57}, "permittivity_at_633_nm": {"ε1": -1.4, "ε2": 21}, "interband_ε2": {"0.5 eV": 71, "0.75 eV": 57, "1 eV": 48, "1.25 eV": 35, "1.5 eV": 31, "2 eV": 21, "3 eV": 15, "5 eV": 8.0}, "plasmonic_quality_−ε1/ε2_at_633_nm": 0.07, "colour_CIELAB": {"L*": 79, "a*": -1, "b*": 1, "C*": 1}, "sunlight_absorbed_by_an_opaque_piece_percent": 40, "daylight_through_a_10_nm_film_percent": 21, "width_of_hyperbolic_range_eV": 0.0, "absorption_of_a_small_sphere_in_water_um2_per_um3": {"400 to 700 nm": 14, "700 to 1350 nm": 4.3}, "mean_interband_ε2_from_800_to_2500_nm": 47}, "structure": {"cell": {"a": 5.481, "c": 12.281}, "sites": [["Y", "6c", 0, 0, 0.3739], ["Mn", "3a", 0, 0, 0], ["Ir", "9d", 0.5, 0, 0.5]], "relaxed_in": "r²SCAN", "starting_structure": "a guess, made by putting other elements into another crystal's structure, and relaxing or resizing it with learned potentials"}, "ground_state": {"method": "r²SCAN", "program": "dft", "energy_above_hull_meV_per_atom": 0, "magnetic_order": "ferromagnetic"}, "notes_on_the_results": {"notes": ["The free electrons' plasma energy is 3.55 eV (3.5 across c and 3.7 along c). The mean ε₁ first rises through zero at 2.05 eV, but with an ε₂ of 21 that is too damped to count as a plasmon. The lowest zero that is sharp, or has little loss, is the plasmon at 13.32 eV.", "The mean ε₂ of the transitions between bands is already over 1 at 0.3 eV, the lowest energy that is looked at, so no onset is given. A clear window, in which it stays under 1 just above the plasmon, is looked for only where the plasmon lies under 5 eV.", "At 633 nm, depending on the polarisation, it reflects 54% across c and 60% along c, a contrast of 6 points.", "The absorption of a small sphere of it in water has no strong, clear peak between 0.5 and 5 eV, but rises to 66 μm² per μm³ by 5 eV. The sphere's plasmon needs ε₁ near −3.5 and a small ε₂.", "From 0.75 eV to 1.18 eV, ε₁ is negative for one polarisation and positive for another, and that is the widest of several such stretches. But to count as hyperbolic it has to be larger in size than ε₂ in both, and no such range is 0.05 eV wide. Within that stretch it comes nearest at 0.93 eV, where ε is −7.6 + 54i across c and 6.6 + 47i along c.", "The remaining notes are on the crystal's structure and ground state.", "Learned potentials relaxed some other structures of this formula and put them higher, and DFT didn't calculate them, so one may still be lower."]}, "run_times": {"this_property": ["r²SCAN single point with independent-particle optics (6 atoms, 1,024 k-points, 62 empty bands, k·p interpolation between the k-points, spin-polarised): 63 min on 4 vCPUs (AMD EPYC)."]}}